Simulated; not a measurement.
{"formula": "YFeCrO5", "space_group": "P2_1/c", "property": "effective masses", "method": {"name": "r²SCAN+U without spin–orbit coupling or phonons, as the bare bands' conductivity masses, averaged over each edge's carriers at 300 K", "program": "The DFT code and BoltzTraP2 26.3.1"}, "notes": ["A carrier's mass is the harmonic mean over directions.", "The distance to the next band is the least at one k-point, among the states within 0.1 eV of the edge.", "A density-of-states mass is that of one band with both spins which would hold as many carriers.", "The moments are held in their order, which a real crystal may have lost at 300 K. Another order, even of nearly the same energy, can halve or double a heavy mass.", "These masses can depend strongly on the U, and with the same U two codes differed by a quarter in one of our tests. Real carriers in such a crystal may hop as small polarons, which are left out.", "Coordinates of k are in the reciprocal axes of the conventional cell.", "The remaining notes are on the crystal's structure and ground state.", "In our tests on oxides, the gap in r²SCAN with a U missed measured ones by 0.5 eV on average, and was about as often too wide as too narrow.", "r²SCAN+U can choose the wrong magnetic order, or give one to a crystal that really has none.", "With a U, an order of the d orbitals can distort a crystal far more than it really does."], "caution": "Some of these results are doubtful; see the notes after them.", "structure": {"cell": {"a": 5.745, "b": 7.3, "c": 8.514, "beta": 90.14}, "sites": [["Y", "4e", 0.0028, 0.134, 0.1687], ["Fe", "4e", 0.4955, 0.1101, 0.8543], ["Cr", "4e", 0.2499, 0.5023, 0.9968], ["O", "4e", 0.0096, 0.1615, 0.4427], ["O", "4e", 0.2384, 0.1048, 0.7039], ["O", "4e", 0.2454, 0.6103, 0.8004], ["O", "4e", 0.2665, 0.5013, 0.5024], ["O", "4e", 0.494, 0.648, 0.0724]], "relaxed_in": "r²SCAN+U (U = 2.5 eV on Fe and 1 eV on Cr)", "starting_structure": "a guess, made by putting other elements into another crystal's structure, and relaxing or resizing it with learned potentials"}, "values": {"electron_mass_mₑ": 3.2, "electron_masses_by_direction_mₑ": {"at 2° from [101]": 2.0, "along b": 3.5, "at 24° from [10−1]": 6.6}, "electron_density_of_states_mass_mₑ": 2.2, "effective_density_of_conduction_states_at_300_K_per_cm3": 8.2e+19, "conduction_bottom_at": "zone-boundary point k = (0.5, 0, 0)", "distance_to_the_next_conduction_band_of_its_spin_eV": 0.09, "distance_to_the_conduction_bottom_of_the_other_spin_eV": 1.66, "hole_mass_mₑ": 1.4, "hole_masses_by_direction_mₑ": {"at 4° from the normal to the ab plane": 0.64, "at 4° from a": 2.5, "along b": 4.4}, "hole_density_of_states_mass_mₑ": 1.1, "effective_density_of_valence_states_at_300_K_per_cm3": 2.9e+19, "valence_top_at": "zone-boundary point k = (0.5, 0, 0)", "distance_to_the_next_valence_band_of_its_spin_eV": 0.12, "distance_to_the_valence_top_of_the_other_spin_eV": 0.32}, "ground_state": {"method": "r²SCAN+U", "program": "dft", "energy_above_hull_meV_per_atom": 10, "magnetic_order": "ferrimagnetic"}, "notes_on_the_results": {"notes": ["The gap of these bands, 0.43 eV, is well under HSE06's, 1.67, but HSE06 can overstate the gaps of such compounds, so either may be the nearer.", "The real crystal may be a metal, without these band edges.", "The remaining notes are on the crystal's structure and ground state.", "The crystal's relaxation began in space group Pbam with 32 atoms in the primitive cell, and didn't keep that symmetry."], "on_the_method": {"known_error": "We have no test on magnets or on bands as narrow as its electrons', whose masses depend strongly on the functional and the U, and whose real carriers often hop as small polarons."}}, "run_times": {"this_property": ["r²SCAN+U single point with band energies, 7 runs (32 atoms, 128 k-points, spin-polarised): from 57 s (bands at 52 k-points) to 2.0 min (bands at 273 k-points) on 16 vCPUs, summing to 11 min.", "BoltzTraP2, band interpolation and Boltzmann transport (32 atoms, 12 bands, 559 irreducible k-points): 7 s on 4 vCPUs (AMD EPYC).", "Together these used 2.9 vCPU-hours."]}}